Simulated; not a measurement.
{"formula": "V14CrIr", "space_group": "Cmmm", "property": "magnetic ground state among collinear orders", "method": {"name": "r²SCAN", "program": "dft", "known_error": "On metals of V to Ni other than oxides and halides in our tests, it told rightly whether a magnet has a net moment or is an antiferromagnet in 82 of 96, made strong magnets' net moments 14% too large on average, and gave moments to 13 of 22 that have no magnetic order. Its competing phases and elements may have used any of our builds. Put on one zero, their energies agreed within 0.13 meV per atom in nine of ten, but about one magnetic run in fifty ended in another state."}, "notes": ["The moments are spins alone, and a site's is that within a sphere whose radius is about 0.4 of its atom's shortest bond.", "A label such as V1 counts that element's sites, in the structure's order.", "The values with spin–orbit coupling rest on a further run, with no atom moved and the spins started along c. All the others leave it out.", "The polarisation is averaged over about 0.1 eV.", "Moments that are too large can reverse the polarisation's sign, as they do in iron.", "r²SCAN puts the magnetic metals Cr, Fe and Co too low in energy beside many of their compounds, so one that has been made can seem unstable, most of all where that element is among its competing phases.", "In our tests r²SCAN made most magnetic metals' net moments too large, a few by over half. A weak moment can be several times too large, and even a large one may not be real."], "caution": "Some of these results are doubtful; see the notes after them.", "structure": {"cell": {"a": 5.934, "b": 8.425, "c": 8.423}, "sites": [["V", "2a", 0, 0, 0], ["V", "2b", 0.5, 0, 0], ["V", "4e", 0.25, 0.25, 0], ["V", "4f", 0.25, 0.25, 0.5], ["V", "8n", 0, 0.2507, 0.2478], ["V", "8o", 0.2551, 0, 0.2511], ["Cr", "2c", 0.5, 0, 0.5], ["Ir", "2d", 0, 0, 0.5]], "relaxed_in": "r²SCAN", "starting_structure": "a guess, made by putting other elements into another crystal's structure, and relaxing or resizing it with learned potentials"}, "values": {"magnetic_order": "ferrimagnetic", "kind_of_order_is_decided_in_this_method": true, "net_moment_μB_per_formula_unit": 0.63, "magnetisation_T": 0.035, "site_moments_μB": {"V1": 0.49, "V2": 0.16, "V3": -0.21, "V4": 0.53, "V5": -0.14, "V6": 0.21, "Cr": -1.06, "Ir": -0.09}, "spin_polarisation_at_fermi_level_percent": 9, "with_spin_orbit": {"sizes_of_spin_moments_μB": {"V": {"from": 0.1, "to": 0.54}, "Cr": 1.04}, "net_spin_moment_μB_per_formula_unit": 0.68}, "without_it_on_the_same_k_points": {"sizes_of_spin_moments_μB": {"V": {"from": 0.1, "to": 0.54}, "Cr": 1.06}, "net_spin_moment_μB_per_formula_unit": 0.64}, "list_of_orders": [{"order": "the ground state's order (spins opposed in all of the Cr–V4 pairs at 2.57 Å)", "energy_meV_per_magnetic_atom": 0}, {"order": "no moments", "energy_meV_per_magnetic_atom": 8.9}]}, "ground_state": {"method": "r²SCAN", "program": "dft", "energy_above_hull_meV_per_atom": 14}, "notes_on_the_results": {"notes": ["By their coarse meshes of k-points, the list's energies can be several meV off.", "Spins are opposed in all of the Cr–V4 pairs at 2.58 Å and in none of the V4–V4 pairs at 2.97 Å.", "This is the lowest state found from 95 collinear starts. The list's distances and energies, per magnetic atom, are from rougher runs with fewer k-points, on the structure relaxed from parallel spins. Some spins of a parallel start turned over by themselves, so there is no relaxed parallel state to compare with. The atoms that count as magnetic here are 1/7 of the V and all of the Cr."]}}